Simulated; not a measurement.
{"formula": "ZrS2", "space_group": "R-3m", "property": "point defect", "of": {"defect": "interstitial Zr"}, "method": {"name": "r²SCAN+rVV10 supercell at one k-point, searched from several starting structures in PBEsol, corrected for its size, and set against HSE06's band edges", "program": "VASP 6.6.1, with our DFT code for the band edges and the permittivity, and pydefect 0.10.1 for the correction"}, "notes": ["Charges from +4 to −2 were calculated, in a supercell of 48 atoms whose images lie 9.7 Å apart. There, at one mean-value k-point, away from Γ, VASP relaxed 23 defect structures with PBEsol, and then, with r²SCAN+rVV10, the best at each charge that the defect held. A relaxation stops, often at its first step in the second functional, once it is predicted to gain under 4 meV more in the first or 8 meV in the second, and that gain is counted. One that runs out of steps may have up to 50 meV left. The size correction (after Kumagai and Oba) uses a static permittivity of 6 to 43 by axis.", "Where Zr has a partly filled d or f shell, its levels are less sure, since r²SCAN misplaces such a shell.", "Only its likeliest places were calculated, so a lower one may have been missed. Only the nearest neighbours are listed, so longer bonds may be left out.", "The remaining notes are on the crystal's structure and ground state.", "The gap in r²SCAN+rVV10 is typically 20 to 30% too narrow, by our tests."], "caution": "Some of these results are doubtful; see the notes after them.", "structure": {"cell": {"a": 3.676, "c": 35.553}, "sites": [["Zr", "6c", 0, 0, 0.0824], ["S", "6c", 0, 0, 0.2104], ["S", "6c", 0, 0, 0.3752]], "relaxed_in": "r²SCAN+rVV10", "starting_structure": "a calculated one from the Alexandria database"}, "values": {"host_band_gap_eV": 1.63, "stable_charges": [4, 3], "further_charges_may_be_stable": true, "transition_levels": [{"charges": "+4/+3", "above_valence_band_eV": null, "below_conduction_band_eV": null}], "formation_energy_with_fermi_level_at_valence_band_top_eV": {"+4": -6.88, "+3": null}, "formation_energy_with_fermi_level_in_mid_gap_eV": -3.62, "growth_for_these_energies": {"favours_the_defect": "most", "chemical_potentials_from_elements_at_0_K_eV": {"Zr": -2.84}, "in_equilibrium_with": ["solid Zr₅S₈ (structure by analogy)"]}, "opposite_growth": {"chemical_potentials_from_elements_at_0_K_eV": {"Zr": -4.62}, "in_equilibrium_with": ["solid ZrS₃ from the Materials Project"], "adds_to_formation_energy_eV": 1.78}}, "ground_state": {"method": "r²SCAN+rVV10", "program": "our DFT code", "energy_above_hull_meV_per_atom": 0, "magnetic_order": "none"}, "notes_on_the_results": {"notes": ["Its formation energy is below zero at every Fermi level, so either the crystal takes up this defect in bulk, or a competing phase that would limit it isn't listed.", "Aligned by the mean electrostatic potential, HSE06's valence-band top lies 0.31 eV below r²SCAN+rVV10's, and its conduction-band bottom 0.19 eV above r²SCAN+rVV10's, whose gap is 1.13 eV with the supercell's settings. Unless it is said below, a deep level stays put while those edges move, so its depth changes by that edge's shift.", "The level (+4/+3) isn't settled: at a charge of +3, no state was found that holds its electron, but with a calculated band mass of 0.6 free-electron masses that would be bound too tightly for a hydrogen-like model. It isn't known whether the defect can turn negative.", "At a charge of +4, it has 6 S at 2.55 to 2.57 Å.", "From its element at 0 K, whatever else that would form, it costs 2.84 eV less.", "These further numbers aren't settled. By r²SCAN+rVV10's own states, at +4, +2, +1, 0, −1 and −2, (+1/0) lies 0.10 eV inside the conduction band, and (+2/+1) lies 0.28 eV inside the conduction band. A carrier in a wide orbital is counted from its band edge there, and moves with it from r²SCAN to HSE06. The energy of so spread an electron depends on the cell. At its one k-point, the perfect crystal's lowest empty level lies 0.20 eV above the conduction-band bottom. With a calculated band mass of 0.6 free-electron masses, a hydrogen-like model would bind the electron at a charge of +3 by roughly 0.27 eV, though it doesn't hold for so tight an orbit.", "Whether a charge more negative than +3 is stable isn't known, since that turns on an energy that this method can't give.", "These numbers aren't settled, and are only for information. With the Fermi level at the valence-band top, the formation energy came out at −5.50 eV or less at a charge of +3, −4.02 eV or less at +2, −2.45 eV or less at +1, −0.83 eV or less at 0, 2.26 eV at −1 and 3.71 eV at −2. A bound isn't a run's energy, but that of the next charge with a weakly bound carrier added."], "on_the_method": {"known_error": "This sort of defect wasn't checked systematically, but donors' levels deeper than 0.1 eV were 0.4 eV from measured ones on average, and anion vacancies' 0.6 eV; formation energies were 0.5 eV off for Schottky and Frenkel pairs, nearly all in halides, and a like calculation of neutral oxygen vacancies was 0.8 eV off."}}, "run_times": {"this_property": ["Our DFT code, r²SCAN single point, 2 runs (6 atoms): 6 s (100 k-points) and 7 s (338 k-points) on 4 vCPUs (AMD EPYC).", "Our DFT code, r²SCAN single point with band energies, 3 runs (6 atoms, 100 k-points): from 5 s (bands at 8 k-points) to 9 s (bands at 61 k-points) on 4 vCPUs (AMD EPYC), summing to 20 s.", "Our DFT code, HSE06 single point with band energies, 2 runs (6 atoms, 121 k-points): 61 s (bands at 1 k-point) and 64 s (bands at 2 k-points) on 16 vCPUs (Intel Xeon).", "Our DFT code, r²SCAN single point with band energies (6 atoms, 128 k-points, bands at 4 k-points): 9 s on 4 vCPUs (Intel Xeon).", "Our DFT code, r²SCAN DFPT Γ-point phonons, permittivity and Born charges with their ground state (6 atoms, 121 k-points, 392-point k-mesh for the density and further k-points of its own for the field's response): 33 s on 16 vCPUs (Intel Xeon).", "pydefect, finite-size charge corrections, 24 runs: 2 to 3 s each on 4 vCPUs (Intel Xeon), summing to 53 s.", "Its runs, timed or not, include those on the perfect crystal, and any on an element, but not those behind its hull of competing phases."]}}